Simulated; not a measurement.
{"step": "Si2H6* → 2 SiH3*", "covered_by": "Br*, 8 in the cell, or 6.5 a nm²", "face": "tetragonal MoSi₂(112)", "about": "Part of a network of reactions for the thermal atomic layer deposition of MoSi2 on itself. The slab was cut from the crystal at rev-vdW-DF2's lattice (a = 3.215, c = 7.867 Å), and is 8.3 Å thick, with its lowest 57% of atoms held and Si outermost. In rev-vdW-DF2 it had the lowest surface energy of 19 endings of 9 low-index faces that aren't polar, each in its smallest cell, at chemical potentials midway between those of the film's equilibria with its two neighbouring solids. In rev-vdW-DF2's tests of this slab with Cl, CO and an adatom, a finer k-mesh than the energies' moved an energy of adsorption by up to 0.02 eV (1.8%), a wider cell (where the site was the same) by 0.03 eV (2.3%), and more held layers by 0.09 eV (7.4%), where the percentages are of those energies' mean size. Its outer atoms shift off their symmetric places, in patterns that lie within 0.02 eV a cell of one another. The film is taken to be this form of the crystal, though it may grow in another, or be amorphous.", "method": "Plane-wave PAW DFT in our DFT code. rev-vdW-DF2 made the structures and vibrations, from starts that learned potentials proposed, and r²SCAN+rVV10, optB88-vdW and RPBE are single points on those structures. optB88-vdW is close kin to rev-vdW-DF2, so their agreement shows little. RPBE has no dispersion, so it binds large fragments too weakly, to the slab and to each other. A star marks what is adsorbed. Energies are electronic, with no zero-point energy unless they say so. PET-MAD ran with D3 dispersion. The slab is Mo24Si60, with its lowest 48 atoms held, in a cell of 1.24 nm² by 27.5 Å, with a dipole correction. Its k-mesh is 2×2 shifted for structures and 3×3 for energies, which are extrapolated from a Gaussian smearing of 0.2 eV. Each energy had a search for lower electronic states. rev-vdW-DF2's also tested for a magnet, and the other methods have spin only where it found one. In a bond or a structure the slab's atoms are marked (s) and the layer's (l), and z is from the slab's highest atom under the layer alone. Atoms count as bonded within 1.22 times the sum of their covalent radii plus 0.1 Å, and hollows of different stacking aren't told apart. Wavenumbers are with the slab held still, so by the reduced mass the stretch of a bond to one of its atoms is too low, by up to about half where that atom is much the lighter. The layer is held still too, so the stretch of a heavy atom's bond to one of its light atoms can be several times too low. The layer's copies are spectators, and whatever the equation names is added to them. Every structure has that same count, which stay whole on the slab but are arranged anew, and its energy is taken against the layer alone, as its own search arranged it, which needn't be the lowest way. What is added can squeeze the spectators into the rest of a small cell, which can cost more than on a wide face at this coverage. Only a metal atom that is added, bare or in a complex, may bond to spectators, and not if one of its ligands is their like. Any other bond to one counts as another species, and so as another step. Whether such a layer would form, or last at a process's temperature, isn't tested here. Each reactant and product is at its lowest found, in a cell of its own with the whole layer. But Si2H6* was sought by landing the free molecule, so a lower form may lie behind a barrier. A path may pass through such a form, and the values still count from the given one.", "the_layer_alone_in_rev-vdW-DF2": {"copies_by_their_bonds": {"Br to 1 Si": 6, "Br to 1 Mo and 1 Si": 2}, "it_rebuilds_the_face": "It moves atoms of the slab by up to about 0.9 Å."}, "search": "The learned potential PET-MAD began 36 scans and 80 guesses with the bonds half made, tried tops in 64 further arrangements of the spectators, and refined the lowest. DFT tried 1 of its lowest paths, and a lower one may exist. Moves between sites, of the spectators too, are taken to be faster than the step.", "known_errors": ["Against 15 barriers of small molecules on Ru, Rh, Ir and NiAl, derived from measurements (three are those of functionals that match molecular beams, one of them RPBE), the mean absolute error was 0.41 eV (46% of the mean size) in rev-vdW-DF2, 0.50 (55%) in r²SCAN+rVV10, 0.35 (39%) in optB88-vdW and 0.16 (18%) in RPBE. On average rev-vdW-DF2 put the 7 from the gas 0.56 eV (77%) too low, the 5 splittings on the surface 0.29 eV (31%) too low and the 3 recombinations 0.28 eV (22%) too high. In rev-vdW-DF2, 29 differences between them of over 0.2 eV (0.87 on average) were 58% off, and 86% had the right sign. So rev-vdW-DF2 missed our pass mark (0.2 eV and 25%, with differences under 50% off and 85% right in sign). RPBE met it. Trends between faces are barely tested. No measured case had a halogen, a precursor or a large ligand, or was on Mo or a silicide.", "That check is of clean faces. Among spectators only two values were checked, water's binding among O on Ru and CO's barrier to burning among O on Rh (with 0.44 of a layer, against the measured 0.5), and the mean absolute error was 0.18 eV (20% of the mean size) in rev-vdW-DF2, 0.33 (37%) in r²SCAN+rVV10, 0.18 (21%) in optB88-vdW and 0.27 (30%) in RPBE. These are too few for a pass.", "A lower arrangement may exist. A fragment that is no step's reactant has seldom had such a start.", "Of 161 random states and tops on covered faces, a search twice as long from another seed found one lower by over 0.1 eV for 29 (18%), by 1.12 eV at most, and only a higher one for 25. It found one for 1 of the 2 that had none.", "In 14 random cases with no spin in the narrower cells, VASP's r²SCAN+rVV10 gave the saddles' heights over their two ends within 0.008 eV of this program's on average (1.0% of their mean size), and 0.04 eV at worst."], "outcome": "The top is a saddle that was converged on DFT's forces, with a negative curvature along its mode. DFT relaxations from its two sides gave the structures before and after it. Those could stop at 0.05 eV/Å, so either may be a shelf and no true minimum. It's the highest point of a path of several stages, not all of which DFT followed. ", "top_above_the_reactants_eV": {"covered": {"rev-vdW-DF2": 1.72, "r²SCAN+rVV10": 1.73, "optB88-vdW": 1.84, "RPBE": 2.74, "range": "1.02 eV, 51% of their mean size (0.12 eV without RPBE)"}, "clean": {"rev-vdW-DF2": 0.57, "r²SCAN+rVV10": 0.52, "optB88-vdW": 0.67, "RPBE": 0.73}}, "top_above_the_free_molecule_eV": {"covered": {"rev-vdW-DF2": 1.37, "r²SCAN+rVV10": 1.37, "optB88-vdW": 1.36, "RPBE": 3.06, "range": "1.70 eV, 95% of their mean size (0.01 eV without RPBE)", "signs": "agree"}, "clean": {"rev-vdW-DF2": 0.18, "r²SCAN+rVV10": 0.14, "optB88-vdW": 0.2, "RPBE": 0.94}}, "top_above_the_products_eV": {"covered": {"rev-vdW-DF2": 1.6, "r²SCAN+rVV10": 1.7, "optB88-vdW": 1.69, "RPBE": 1.59, "range": "0.11 eV, 7% of their mean size (0.10 eV without RPBE)"}, "clean": {"rev-vdW-DF2": 1.86, "r²SCAN+rVV10": 1.97, "optB88-vdW": 1.94, "RPBE": 2.08}}, "reaction_energy_eV": {"covered": {"rev-vdW-DF2": 0.12, "r²SCAN+rVV10": 0.03, "optB88-vdW": 0.15, "RPBE": 1.15, "range": "1.12 eV, 309% of their mean size (0.12 eV without RPBE)", "signs": "too near zero to tell"}, "clean": {"rev-vdW-DF2": -1.29, "r²SCAN+rVV10": -1.45, "optB88-vdW": -1.28, "RPBE": -1.35}}, "rise_of_the_top_from_the_clean_face_eV": {"rev-vdW-DF2": 1.19, "r²SCAN+rVV10": 1.23, "optB88-vdW": 1.16, "RPBE": 2.12, "range": "0.96 eV, 67% of their mean size (0.07 eV without RPBE)", "signs": "agree"}, "rates": {"about": "By transition-state theory, at kT/h over the highest in free energy of the top and the two sides, with no tunnelling, diffusion or count of equivalent paths. Where two fragments meet, a constant is per site, and is to be multiplied by both coverages. The adsorbate's atoms vibrate harmonically on a rigid slab, with imaginary modes and those under 50 cm⁻¹ raised to that, which understates the entropy of what is loosely bound. They leave out the layer's own vibrations and the entropy of its arrangements.", "°C": [200, 300, 400], "forward": {"rev-vdW-DF2_zero_point_change_to_the_top_eV": 0.02, "rev-vdW-DF2_prefactor_over_the_top_at_300_°C_per_s": "6.9e+10", "log10_rate_constant_per_s": {"rev-vdW-DF2": [-7.6, -4.4, -2.2], "r²SCAN+rVV10": [-7.8, -4.6, -2.3], "optB88-vdW": [-8.9, -5.5, -3.1], "RPBE": [-18.4, -13.4, -9.8], "range": [10.8, 9.0, 7.6], "range_without_RPBE": [1.3, 1.1, 0.9]}}, "backward": {"rev-vdW-DF2_zero_point_change_to_the_top_eV": 0.01, "rev-vdW-DF2_prefactor_over_the_top_at_300_°C_per_s": "8.2e+11", "log10_rate_constant_per_s": {"rev-vdW-DF2": [-5.3, -2.3, -0.2], "r²SCAN+rVV10": [-6.4, -3.2, -1.0], "optB88-vdW": [-6.2, -3.1, -0.8], "RPBE": [-5.2, -2.2, -0.1], "range": [1.2, 1.0, 0.9], "range_without_RPBE": [1.1, 0.9, 0.8]}}, "from_the_gas": {"about": "Of an ideal gas that is trapped at every collision, and then either leaves or takes this step, on 15 sites a nm². It assumes a free way to where the path begins, which may be a ready hole in the layer, so the real chance may be orders of magnitude lower.", "collisions_per_site_and_s_at_10_Pa": [10000.0, 9300.0, 8600.0], "log10_chance_per_collision_if_the_way_in_is_free": {"rev-vdW-DF2": [-20.0, -17.2, -15.3], "r²SCAN+rVV10": [-20.0, -17.2, -15.3], "optB88-vdW": [-19.9, -17.2, -15.2], "RPBE": [-38.0, -32.1, -28.0], "range": [18.1, 14.9, 12.8], "range_without_RPBE": [0.1, 0.0, 0.1]}}}, "in_rev-vdW-DF2": {"apart": {"Si2H6*": "it lies clear of the slab", "SiH3*": "Si to 1 Si"}, "along_the_path": {"before": {"eV_against_the_top_on_the_structures_mesh": -1.58, "parting_Si1–Si5_Å": 2.36, "bonded": "it lies clear of the slab"}, "top": {"eV_against_the_top_on_the_structures_mesh": 0.0, "parting_Si1–Si5_Å": 2.61, "bonded": "Si to 1 Si (×2)"}, "after": {"eV_against_the_top_on_the_structures_mesh": -0.38, "parting_Si1–Si5_Å": 3.14, "bonded": "Si to 1 Si (×2)"}}, "at_the_top": {"bonds_to_the_slab_Å": {"Si1–Si(s)": [2.54], "Si5–Si(s)": [2.75]}, "own_bonds_Å": {"Si1–H2": 1.48, "Si1–H3": 1.5, "Si1–H4": 1.49, "Si1–Si5": 2.61, "Si5–H6": 1.5, "Si5–H7": 1.5, "Si5–H8": 1.48}, "bader_charge_e": 0.18, "bader_charges_e": {"Si1": 1.97, "H2": -0.63, "H3": -0.63, "H4": -0.62, "Si5": 1.98, "H6": -0.63, "H7": -0.62, "H8": -0.63}, "work_function_eV": {"the_layer_alone": 5.46, "with_it": 5.11}, "wavenumbers_cm-1": "105i 94 132 138 161 270 354 396 406 487 519 584 757 788 838 901 905 922 2101 2112 2115 2143 2225 2245", "to_the_nearest_spectators_Å": ["H2–Br(l) 2.63", "H4–Br(l) 2.78", "Si1–Br(l) 3.26"], "structure_Å": "Si1 0.00 0.00 2.04; H2 -0.77 1.26 2.16; H3 0.42 -0.51 3.39; H4 -0.61 -1.15 1.32; Si5 2.37 1.04 2.40; H6 3.50 1.80 1.78; H7 1.55 1.96 3.25; H8 2.84 -0.11 3.20; Si(s) 1.39 0.33 -0.07; Br(l) -2.29 3.39 2.29; Br(l) -1.45 -3.80 1.06; Br(l) -3.24 -0.28 2.24"}}, "notes": ["In RPBE the reactant lies above the free molecule at this structure, so barriers and rates from that state mean little there."], "notes_on_the_results": {"doubts": ["Si2H6*, with the layer, moves an atom of the slab by about 0.92 Å, so it doesn't simply lie on the face as that was cut.", "SiH3*, with the layer, moves an atom of the slab by about 1.1 Å, so it doesn't simply lie on the face as that was cut.", "The top, with the layer, moves an atom of the slab by about 0.91 Å, so it doesn't simply lie on the face as that was cut."]}, "run_times": ["a search for a fragment's layers with the learned potential PET-MAD (102 atoms): 2,178 s on 16 vCPUs (AMD EPYC).", "anneals by molecular dynamics, and relaxations with a learned potential, and not DFT (92 atoms): 84 s on one shared H100.", "relaxations with a learned potential, and not DFT (92 atoms): 2 s on one shared H100.", "rev-vdW-DF2 relaxation of a slab in our DFT code, 5 runs (92 atoms): 58 to 139 s each on 16 vCPUs (AMD EPYC, Intel Xeon).", "rev-vdW-DF2 single point on a slab in our DFT code, with a search for lower electronic states, 4 runs (92 to 100 atoms): 41 to 289 s each on 16 vCPUs (AMD EPYC, Intel Xeon).", "a search for a fragment's poses with the learned potential PET-MAD (92 atoms): 175 s on 16 vCPUs (AMD EPYC).", "a search for a step's saddles with the learned potential PET-MAD, 2 runs (92 to 100 atoms): 747 to 3,233 s each on 16 vCPUs (AMD EPYC).", "a search for a fragment's poses among spectators with the learned potential PET-MAD (100 atoms): 859 s on 16 vCPUs (AMD EPYC).", "rev-vdW-DF2 search for a saddle and its ends in our DFT code, with the learned potential PET-MAD choosing the steps (100 atoms): 498 s on 16 vCPUs (AMD EPYC).", "r²SCAN+rVV10 single point on a slab in our DFT code, with a search for lower electronic states, 2 runs (92 to 100 atoms): 133 to 412 s each on 16 vCPUs (AMD EPYC, Intel Xeon).", "optB88-vdW single point on a slab in our DFT code, with a search for lower electronic states, 2 runs (92 to 100 atoms): 45 to 49 s each on 16 vCPUs (AMD EPYC).", "RPBE single point on a slab in our DFT code, with a search for lower electronic states, 2 runs (92 to 100 atoms): 35 to 52 s each on 16 vCPUs (AMD EPYC, Intel Xeon).", "rev-vdW-DF2 force constants of an adsorbate by finite differences in our DFT code, 2 runs (100 atoms): 538 to 1,136 s each on 16 vCPUs (Intel Xeon)."]}